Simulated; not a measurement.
{"formula": "MgGaAlTe3Se", "space_group": "P1", "property": "electric field gradients and quadrupole couplings", "method": {"name": "r²SCAN+rVV10", "program": "dft", "known_error": "In our tests on 74 crystals, 83 quadrupole couplings of various elements lay typically 10% from the measured ones, and within 25% four times in five, though small ones can be far off."}, "notes": ["The gradients are for atoms at rest. Vzz is the tensor's principal value of largest size. A coupling is the size of eQVzz/h, for the isotope's tabulated quadrupole moment Q (Stone, IAEA, INDC(NDS)-0833, 2021). A site's number counts its element's sites in the structure's order.", "Spin–orbit coupling is left out, which can move the gradients at and beside Te. In our tests it moved some heavy elements' by next to nothing, and Bi's in Bi₂Se₃ by over half.", "The remaining notes are on the crystal's structure and ground state.", "The gap in r²SCAN+rVV10 is typically 20 to 30% too narrow, by our tests.", "With spin–orbit coupling a gap in r²SCAN+rVV10 is usually too narrow, so it needn't be nearer the real one than the gap without."], "caution": "Some of these results are doubtful; see the notes after them.", "values": {"sites": {"Mg": {"Vzz_1e21_V_per_m2": -0.46, "asymmetry": 0.9, "isotope": "25Mg", "quadrupole_coupling_size_MHz": 2.21, "highest_NQR_line_MHz": 0.595}, "Ga": {"Vzz_1e21_V_per_m2": 0.84, "asymmetry": 0.15, "isotope": "69Ga", "quadrupole_coupling_size_MHz": 3.47, "highest_NQR_line_MHz": 1.74}, "Al": {"Vzz_1e21_V_per_m2": 0.47, "asymmetry": 0.42, "Vzz_axis": "at 77° to its shortest bond (to Se)", "isotope": "27Al", "quadrupole_coupling_size_MHz": 1.68, "highest_NQR_line_MHz": 0.487}, "Te1": {"Vzz_1e21_V_per_m2": -27.3, "asymmetry": 0.92}, "Te2": {"Vzz_1e21_V_per_m2": -28.6, "asymmetry": 0.91}, "Te3": {"Vzz_1e21_V_per_m2": -28.6, "asymmetry": 0.85}, "Se": {"Vzz_1e21_V_per_m2": -17.7, "asymmetry": 0.9}}}, "structure": {"cell": {"a": 6.045, "b": 6.12, "c": 7.111, "alpha": 115.19, "beta": 113.92, "gamma": 90.94}, "sites": [["Mg", "1a", 0, 0, 0], ["Ga", "1a", 0.4735, 0.4727, 0.9912], ["Al", "1a", 0.2389, 0.712, 0.4775], ["Te", "1a", 0.0914, 0.5681, 0.7147], ["Te", "1a", 0.5966, 0.1132, 0.7126], ["Te", "1a", 0.8517, 0.858, 0.2654], ["Se", "1a", 0.377, 0.3757, 0.2534]], "relaxed_in": "r²SCAN+rVV10", "starting_structure": "a calculated one from the Open Quantum Materials Database"}, "ground_state": {"method": "r²SCAN+rVV10", "program": "dft", "energy_above_hull_meV_per_atom": 27, "magnetic_order": "none"}, "notes_on_the_results": {"notes": ["By Löwdin's projections, Al's p orbital along the axis of Vzz holds 0.62 electrons, and the two across it 0.60 each on average. These counts move charge from anions to cations, so they compare only between sites with like neighbours, and to about 0.03 electron. In our tests an imbalance of under 0.2 electron followed the gradient poorly.", "Where the asymmetry is near 1, Vzz's sign and axis say little."]}, "run_times": {"this_property": ["r²SCAN+rVV10 single point with electric field gradients (7 atoms, 180 k-points): 15 s on 16 vCPUs (AMD EPYC).", "r²SCAN+rVV10 single point (7 atoms, 180 k-points): 17 s on 16 vCPUs (AMD EPYC).", "Together these used 8.5 vCPU-minutes."]}}